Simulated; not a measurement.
{"formula": "Rb2KMnH6", "space_group": "Fm-3m", "property": "band gap", "method": {"name": "HSE06, without phonons or spin–orbit coupling", "program": "dft", "known_error": "In our tests on 44 magnetic insulators of 3d metals, HSE06 missed the measured gap, mostly an edge of absorption, by 0.7 eV on average, and was usually too wide."}, "notes": ["The least direct gap is taken within one spin.", "HSE06 can hold up moments and open a false gap in a compound that is really a metal, as many with one d electron or a mixed valence are.", "The remaining notes are on the crystal's structure and ground state.", "r²SCAN can choose the wrong magnetic order, or give one to a crystal that really has none."], "caution": "The crystal's structure or ground state is in some doubt; see the notes after the results.", "values": {"band_gap_eV": 2.26, "gap_type": "between opposite spins", "valence_top_at": "W", "conduction_bottom_at": "X", "least_direct_gap_eV": 2.37, "least_direct_gap_at": "X"}, "structure": {"cell": {"a": 8.546}, "sites": [["Rb", "8c", 0.25, 0.25, 0.25], ["K", "4a", 0, 0, 0], ["Mn", "4b", 0.5, 0.5, 0.5], ["H", "24e", 0.3041, 0, 0]], "relaxed_in": "r²SCAN", "starting_structure": "a calculated one from the Alexandria database"}, "ground_state": {"method": "r²SCAN", "program": "dft", "energy_above_hull_meV_per_atom": 10, "band_gap_eV": 0.51, "magnetic_order": "ferromagnetic", "kind_of_order_is_decided_in_this_method": false}, "notes_on_the_results": {"notes": ["The valence top is in the minority spin, and the conduction bottom in the other.", "The remaining notes are on the crystal's structure and ground state.", "The magnetic order is undecided, since no other order was obtained on this structure.", "A distortion to a lower symmetry strains the crystal by up to 0.3% and shifts atoms by up to 0.01 Å, which is averaged out in the structure that is given."]}, "run_times": {"this_property": ["HSE06 single point with band energies (10 atoms, 75 k-points, bands at 4 k-points, spin-polarised): 27 s on 16 vCPUs (Intel Xeon)."]}}